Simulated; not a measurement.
{"material": "amorphous SiO₂/largely crystalline HfO₂ with an oxide layer of 50% Ga and 50% Gd", "family": "dipole layers between amorphous silica and largely crystalline hafnia", "design": {"dopant": "Ga", "codopant": "Gd", "share": 50}, "added_cations_1e14_per_cm2": {"Ga": 3.63, "Gd": 3.63}, "method": "Learned potentials made this structure. NEP89 quenched the two films, and PET-MAD relaxed them, and then, with every mass set to 25 u, melted the middle of the stack at 5000 K, held it at 3200 K for 4.5 ps, cooled it to 1400 K in 9 ps and then to 100 K, and relaxed it. r²SCAN in VASP at 420 eV (PAW, Γ point, dipole correction) then relaxed it for up to 12 steps, towards 0.12 eV/Å. Atoms tagged 0 stayed where the potentials put them, and those tagged 2 moved as one body. A threshold shift is the vacuum step of a blank, which is the same stack with a layer of HfO₂, less this stack's. The learned potential is poor for open 4f shells, so it melted Y in place of Gd, and only the DFT relaxation tells the two apart. There Gd is trivalent, with its 4f electrons held in the core, so their levels are left out of the gap. Our DFT code has no PAW file of Eu, Gd or Yb with 4f in the core, so VASP calculated these cells. The undoped ones are our DFT code's.", "check_against_measurements": "This method missed its check: for six elements, differences between mean shifts were 0.32 V off, where 0.25 was allowed and predicting no change gives 0.44. That supports a large change's direction, and not its size. The other quantities are unchecked. No measured shift was compared for Ga. Measured with Gd alone, in other stacks: about −0.35 V from a cap of unknown dose, though +0.11 V without the gate's silicon overlayer (Caraveo-Frescas et al., Applied Physics Letters, 2012).", "limits": "There is no silicon channel, gate metal or fixed charge, and the layer was put at the interface by hand. The potentials have no explicit long-range electrostatics. PET-MAD's energies favour large dipoles more than r²SCAN's do, so it probably exaggerates differences between layers. The slab's free faces can set its gap. The melt's height is fixed by an assumed volume for each oxide, which the added thickness mostly repeats.", "note": "This is one small glass. Its step scatters from glass to glass by 0.6 to 1.2 V, depending on the layer, so only the mean of many is a prediction. A state's shares are of its weight inside VASP's PAW spheres, and another division would give other shares.", "zero_of_the_shifts": "The blank only adds HfO₂ to HfO₂, which should shift nothing, yet its vacuum step lies 0.26 ± 0.05 V from that of the stack with no layer, for an unknown cause. So the zero of these shifts is unsure by about that much, and those from the blank were mostly more negative than the measured ones. This layer's mean shift is negative from the blank and positive from the stack with no layer, so the calculation doesn't show which way it moves a threshold.", "threshold_shift_of_all_cells_V": {"mean": -0.247, "standard_error": 0.072, "cells": 127, "mean_from_the_stack_with_no_layer": 0.017}, "r2SCAN": {"vacuum_step_hafnia_less_silica_eV": -1.609, "slab_gap_eV": 4.241, "highest_filled_state_shares": {"O": 0.92, "Si": 0.0, "Hf": 0.03, "Ga": 0.03, "Gd": 0.02}, "lowest_empty_state_shares": {"O": 0.15, "Si": 0.0, "Hf": 0.82, "Ga": 0.02, "Gd": 0.01}, "threshold_shift_V": 0.038, "largest_force_left_eV_per_angstrom": 0.099, "dopants": {"Ga": {"effective_coordination_number": 3.92, "oxygen_bond_angstrom": 1.874, "share_of_its_oxygens_on_Si": 0.07, "share_of_its_oxygens_on_Hf": 0.79}, "Gd": {"effective_coordination_number": 5.81, "oxygen_bond_angstrom": 2.296, "share_of_its_oxygens_on_Si": 0.24, "share_of_its_oxygens_on_Hf": 0.76}}, "Si_O_Si_bridges": 45, "oxygens_on_one_Si": 6, "O_O_bonds": 0}, "structure_from_the_learned_potentials": {"cell_angstrom": [10.5, 10.5, 29.0], "elements": "O Si Si O O Si Si O O Si O O O O O O Si Si O O O O O Si O O O O O Si O O Si Si Si O O O O O Si O Si O O Si O Si O O O O O O Si Si Si O Si O Si O O O O O Si Si Si O O O O O O O Hf O O Hf Hf O Hf O Hf O O Hf O O O Hf O O Hf O Hf O O Hf O O O O Hf O O O Hf Hf O O O Hf O Hf O Hf O O O Hf O Hf O Hf O O O Hf O O Hf O O Hf O Hf O O O Hf O O O O O Ga Ga O O Gd O O Gd O Ga O Ga O Gd Gd O O", "tags": "01110110100100100000110011110000010110001101001101000110001101001101100012212112121121211212222111121122221221122221211121122112121112212211212211111111111111111111", "positions_angstrom": [[3.617, 1.126, 7.402], [2.004, 3.575, 13.783], [8.629, 1.255, 12.06], [7.565, 10.388, 9.96], [2.63, 7.328, 5.575], [6.994, 6.383, 11.77], [3.044, 2.816, 11.314], [6.095, 4.151, 5.812], [6.87, 6.613, 13.385], [1.507, 3.139, 6.198], [9.418, 0.23, 6.029], [2.046, 8.346, 10.05], [2.141, 4.634, 5.959], [0.182, 6.115, 6.021], [6.387, 2.927, 10.082], [10.441, 2.784, 5.865], [6.279, 2.517, 6.002], [1.749, 6.162, 6.351], [7.219, 9.412, 6.88], [8.988, 1.961, 7.952], [4.673, 8.496, 14.887], [2.144, 2.403, 12.613], [2.459, 2.173, 5.301], [8.832, 9.543, 6.981], [4.579, 2.814, 11.84], [4.43, 8.446, 11.052], [9.378, 8.26, 10.501], [2.625, 6.756, 12.01], [9.32, 8.074, 6.585], [2.61, 7.685, 8.671], [4.846, 8.746, 6.342], [6.202, 2.205, 7.601], [6.778, 5.261, 6.802], [8.121, 9.193, 10.955], [9.443, 6.507, 6.957], [9.315, 1.506, 10.561], [7.112, 1.829, 12.237], [1.699, 2.822, 7.793], [9.465, 6.393, 8.588], [7.808, 2.2, 5.55], [1.688, 5.489, 11.659], [5.778, 6.206, 10.703], [3.26, 8.761, 6.118], [0.452, 6.01, 10.743], [5.09, 1.649, 5.286], [9.194, 1.832, 6.327], [2.863, 1.844, 10.0], [2.86, 8.283, 11.491], [9.324, 9.931, 8.48], [8.396, 5.951, 11.067], [3.969, 6.852, 8.984], [2.619, 8.9, 7.596], [6.53, 4.688, 8.302], [6.699, 4.407, 12.387], [6.168, 3.026, 11.676], [3.077, 2.262, 8.429], [6.088, 8.315, 7.248], [6.265, 6.781, 6.758], [9.576, 6.653, 10.195], [2.553, 4.327, 10.899], [3.602, 1.123, 5.771], [4.887, 0.397, 14.001], [8.343, 5.433, 6.458], [1.749, 6.509, 7.958], [7.031, 8.176, 11.581], [1.477, 4.228, 17.595], [5.746, 3.326, 8.679], [8.772, 0.814, 9.179], [5.117, 7.474, 9.949], [5.972, 8.356, 8.881], [3.092, 10.142, 5.268], [4.138, 3.494, 8.529], [1.306, 9.581, 20.143], [0.245, 7.858, 21.708], [0.293, 9.61, 23.663], [9.257, 2.45, 16.402], [1.659, 9.608, 22.188], [9.088, 7.638, 18.021], [6.601, 9.554, 20.134], [6.908, 2.601, 22.207], [7.014, 4.818, 14.459], [5.497, 0.856, 21.718], [5.528, 7.911, 19.525], [7.248, 0.856, 18.095], [9.5, 4.352, 23.299], [5.897, 5.76, 15.798], [8.352, 9.606, 23.728], [0.074, 8.099, 19.434], [9.462, 2.32, 19.442], [8.019, 4.351, 21.92], [9.544, 1.778, 13.224], [6.908, 6.102, 22.206], [3.095, 9.606, 23.723], [8.354, 6.105, 23.728], [1.659, 2.607, 22.186], [4.243, 1.855, 16.712], [5.404, 4.257, 19.522], [3.969, 7.486, 18.362], [9.887, 9.939, 16.334], [6.911, 9.603, 22.202], [9.413, 9.836, 19.067], [1.372, 8.177, 17.86], [5.538, 2.601, 23.679], [5.492, 4.351, 21.72], [1.658, 6.108, 22.188], [2.774, 7.858, 21.904], [1.148, 6.253, 19.737], [8.023, 7.853, 21.915], [9.498, 7.854, 23.298], [8.073, 2.798, 18.05], [6.313, 6.133, 19.978], [5.494, 7.847, 21.72], [8.353, 2.601, 23.732], [9.5, 0.855, 23.297], [5.539, 6.1, 23.679], [4.935, 7.37, 16.452], [0.242, 4.357, 21.707], [5.884, 0.893, 19.614], [1.954, 10.235, 15.268], [9.262, 4.506, 18.006], [0.295, 2.607, 23.664], [3.172, 1.525, 18.38], [6.88, 2.692, 20.084], [4.241, 4.355, 23.301], [5.537, 9.604, 23.669], [10.384, 4.253, 16.282], [3.848, 4.874, 18.46], [2.776, 0.856, 21.902], [4.241, 10.481, 18.876], [4.241, 7.854, 23.301], [4.413, 2.448, 19.636], [6.198, 3.084, 15.071], [0.208, 0.781, 19.618], [2.772, 4.36, 21.904], [0.294, 6.105, 23.665], [8.088, 9.526, 17.261], [0.247, 0.861, 21.706], [4.242, 0.854, 23.299], [8.021, 8.128, 15.573], [1.64, 2.363, 19.957], [8.025, 0.854, 21.912], [2.237, 6.209, 17.792], [3.096, 2.607, 23.715], [3.096, 6.108, 23.72], [8.467, 10.094, 12.32], [8.75, 5.231, 15.335], [1.206, 4.824, 13.062], [1.169, 9.644, 16.809], [5.642, 1.313, 15.4], [0.431, 6.235, 16.354], [0.983, 3.07, 14.966], [10.408, 1.13, 14.998], [6.353, 8.31, 17.72], [6.348, 3.84, 17.824], [6.718, 9.037, 13.984], [3.404, 3.931, 14.414], [3.41, 9.823, 14.181], [7.022, 0.034, 15.634], [9.176, 6.887, 16.313], [1.357, 0.696, 17.88], [4.402, 4.099, 16.284], [0.307, 4.125, 19.493], [2.551, 9.345, 12.633], [3.319, 6.226, 16.158]]}, "structure_after_r2SCAN": {"cell_angstrom": [10.5, 10.5, 29.0], "elements": "O Si Si O O Si Si O O Si O O O O O O Si Si O O O O O Si O O O O O Si O O Si Si Si O O O O O Si O Si O O Si O Si O O O O O O Si Si Si O Si O Si O O O O O Si Si Si O O O O O O O Hf O O Hf Hf O Hf O Hf O O Hf O O O Hf O O Hf O Hf O O Hf O O O O Hf O O O Hf Hf O O O Hf O Hf O Hf O O O Hf O Hf O Hf O O O Hf O O Hf O O Hf O Hf O O O Hf O O O O O Ga Ga O O Gd O O Gd O Ga O Ga O Gd Gd O O", "tags": "01110110100100100000110011110000010110001101001101000110001101001101100012212112121121211212222111121122221221122221211121122112121112212211212211111111111111111111", "positions_angstrom": [[3.617, 1.126, 7.402], [1.954, 3.524, 13.725], [8.592, 1.236, 12.036], [7.539, 10.385, 9.923], [2.63, 7.328, 5.575], [6.981, 6.303, 11.724], [3.02, 2.78, 11.295], [6.095, 4.151, 5.812], [6.869, 6.572, 13.335], [1.507, 3.139, 6.198], [9.418, 0.23, 6.029], [2.036, 8.329, 10.048], [2.141, 4.634, 5.959], [0.182, 6.115, 6.021], [6.378, 2.904, 10.074], [10.441, 2.784, 5.865], [6.279, 2.517, 6.002], [1.749, 6.162, 6.351], [7.219, 9.412, 6.88], [8.988, 1.961, 7.952], [4.635, 8.429, 14.823], [2.099, 2.343, 12.571], [2.459, 2.173, 5.301], [8.832, 9.543, 6.981], [4.553, 2.79, 11.829], [4.42, 8.404, 11.073], [9.36, 8.248, 10.483], [2.615, 6.711, 12.002], [9.32, 8.074, 6.585], [2.61, 7.685, 8.671], [4.846, 8.746, 6.342], [6.202, 2.205, 7.601], [6.778, 5.261, 6.802], [8.088, 9.173, 10.904], [9.443, 6.507, 6.957], [9.283, 1.502, 10.548], [7.073, 1.794, 12.227], [1.699, 2.822, 7.793], [9.465, 6.393, 8.588], [7.808, 2.2, 5.55], [1.664, 5.457, 11.644], [5.758, 6.157, 10.665], [3.26, 8.761, 6.118], [0.446, 6.016, 10.738], [5.09, 1.649, 5.286], [9.194, 1.832, 6.327], [2.864, 1.809, 9.983], [2.842, 8.239, 11.484], [9.324, 9.931, 8.48], [8.391, 5.908, 11.026], [3.969, 6.852, 8.984], [2.619, 8.9, 7.596], [6.53, 4.688, 8.302], [6.687, 4.386, 12.335], [6.137, 2.989, 11.662], [3.077, 2.262, 8.429], [6.088, 8.315, 7.248], [6.265, 6.781, 6.758], [9.572, 6.643, 10.185], [2.519, 4.288, 10.886], [3.602, 1.123, 5.771], [4.904, 0.317, 13.908], [8.343, 5.433, 6.458], [1.749, 6.509, 7.958], [7.009, 8.127, 11.505], [1.463, 4.137, 17.471], [5.746, 3.326, 8.679], [8.758, 0.813, 9.166], [5.124, 7.462, 9.95], [5.972, 8.356, 8.881], [3.092, 10.142, 5.268], [4.138, 3.494, 8.529], [1.248, 9.448, 20.042], [0.179, 7.712, 21.588], [0.227, 9.463, 23.543], [9.236, 2.344, 16.322], [1.593, 9.461, 22.068], [9.044, 7.514, 17.952], [6.538, 9.423, 20.032], [6.842, 2.454, 22.087], [6.989, 4.785, 14.403], [5.431, 0.709, 21.598], [5.522, 7.764, 19.421], [7.213, 0.731, 18.01], [9.434, 4.205, 23.179], [5.871, 5.71, 15.728], [8.286, 9.459, 23.608], [0.031, 7.968, 19.338], [9.426, 2.17, 19.321], [7.953, 4.204, 21.8], [9.514, 1.77, 13.186], [6.842, 5.955, 22.086], [3.029, 9.459, 23.603], [8.288, 5.958, 23.608], [1.593, 2.46, 22.066], [4.218, 1.744, 16.596], [5.375, 4.12, 19.418], [3.949, 7.374, 18.286], [9.856, 9.785, 16.248], [6.845, 9.456, 22.082], [9.388, 9.716, 18.948], [1.335, 8.054, 17.788], [5.472, 2.454, 23.559], [5.426, 4.204, 21.6], [1.592, 5.961, 22.068], [2.708, 7.711, 21.784], [1.124, 6.147, 19.648], [7.956, 7.706, 21.795], [9.432, 7.707, 23.178], [8.045, 2.665, 17.952], [6.296, 5.985, 19.884], [5.428, 7.7, 21.6], [8.287, 2.454, 23.612], [9.434, 0.708, 23.177], [5.473, 5.953, 23.559], [4.894, 7.303, 16.371], [0.176, 4.21, 21.587], [5.831, 0.758, 19.499], [1.95, 10.154, 15.215], [9.212, 4.376, 17.902], [0.229, 2.46, 23.544], [3.139, 1.399, 18.253], [6.826, 2.545, 19.981], [4.175, 4.208, 23.181], [5.471, 9.457, 23.549], [10.34, 4.163, 16.198], [3.823, 4.779, 18.391], [2.71, 0.709, 21.782], [4.203, 10.362, 18.723], [4.175, 7.707, 23.181], [4.378, 2.32, 19.49], [6.196, 3.037, 14.97], [0.173, 0.645, 19.506], [2.706, 4.213, 21.784], [0.228, 5.958, 23.545], [8.058, 9.416, 17.176], [0.181, 0.714, 21.586], [4.176, 0.707, 23.179], [7.983, 8.042, 15.504], [1.606, 2.201, 19.858], [7.959, 0.707, 21.792], [2.218, 6.117, 17.71], [3.03, 2.46, 23.595], [3.03, 5.962, 23.6], [8.428, 10.072, 12.275], [8.733, 5.139, 15.242], [1.146, 4.779, 13.029], [1.139, 9.511, 16.723], [5.657, 1.254, 15.304], [0.402, 6.129, 16.282], [0.964, 2.996, 14.916], [10.402, 1.021, 14.93], [6.324, 8.206, 17.63], [6.328, 3.718, 17.737], [6.697, 8.978, 13.884], [3.368, 3.902, 14.308], [3.406, 9.772, 14.13], [7.044, -0.023, 15.554], [9.16, 6.804, 16.224], [1.312, 0.585, 17.773], [4.361, 4.023, 16.198], [0.291, 3.992, 19.375], [2.502, 9.311, 12.605], [3.288, 6.163, 16.084]]}, "run_times": ["melt and quench of 2 cells with the learned potential PET-MAD, 64 runs (164 atoms): 2,057 to 6,006 s each on 4 vCPUs (AMD EPYC, Intel Xeon).", "r²SCAN relaxation in VASP, 128 runs (164 atoms): 803 to 10,857 s each on 16 vCPUs (AMD EPYC, Intel Xeon).", "HSE06 single point in VASP, 4 runs (164 atoms): 1,574 to 2,315 s each on 16 vCPUs (AMD EPYC, Intel Xeon)."]}